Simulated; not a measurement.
{"formula": "Hg2ZnS3", "space_group": "Cmc2_1", "property": "relaxed structure and formation energy", "method": {"name": "r²SCAN", "program": "dft", "known_error": "On compounds other than oxides and halides in our tests, it missed measured formation enthalpies by 0.06 eV per atom and volumes by 1.6% on average. Its competing phases and elements may have used one too. Put on one zero, their energies agreed within 0.13 meV per atom in nine of ten, but about one magnetic run in fifty ended in another state."}, "notes": ["A learned potential took the relaxation's first steps, and DFT finished it. No distortion of lower symmetry was looked for, except any that an order of spins or orbitals brings, so the crystal may be unstable against one.", "The values with spin–orbit coupling rest on a further run, with no atom moved. All the others leave it out.", "The hull is built from a list of measured and predicted phases of these elements, in the same method. Most of those were relaxed by a learned potential and then loosely by DFT, which in a few left the potential's cell as it was.", "A label such as S1 counts that element's sites, in the structure's order.", "The formation energy is relative to solid Hg, hcp Zn and orthorhombic S₈.", "Our list of phases has no other structure of this formula, so none was compared."], "caution": "Some of these results are doubtful; see the notes after them.", "values": {"formation_energy_eV_per_atom": -0.461, "energy_above_hull_meV_per_atom": 27, "cohesive_energy_eV_per_atom": 2.34, "band_gap_eV": 0.64, "gap_is_direct": true, "least_direct_gap_eV": 0.64, "density_g_per_cm3": 6.59, "volume_Å3_per_atom": 23.62, "magnetic_order": "none", "formation_energy_with_spin_orbit_eV_per_atom": -0.47, "band_gap_with_spin_orbit_eV": 0.62, "least_direct_gap_with_spin_orbit_eV": 0.62, "dimensions_of_bonding": 3, "is_polar": true, "nearest_neighbours_Å": {"Zn–S": 2.33, "Hg–S": 2.56}, "neighbours": {"Hg": "4 S (2 at 2.56 and 2 at 2.57 Å) [HgS₄ tetrahedron]", "Zn": "4 S (2 at 2.33, 1 at 2.34 and 1 at 2.35 Å) [ZnS₄ tetrahedron]", "S1": "2 Zn at 2.34 and 2.35 Å and 2 Hg at 2.56 Å", "S2": "1 Zn at 2.33 Å and 3 Hg (1 at 2.56 and 2 at 2.57 Å)"}, "shortest_distances_of_other_pairs_Å": {"Hg–Hg": 3.94, "Hg–Zn": 3.97}, "lowest_mixture_of_other_formulas": [{"formula": "HgS", "space_group": "P3_221", "share_of_atoms": 0.667, "formation_energy_eV_per_atom": -0.24, "structure_is_from": "the Materials Project"}, {"formula": "ZnS", "space_group": "F-43m", "share_of_atoms": 0.333, "formation_energy_eV_per_atom": -0.982, "structure_is_from": "the Materials Project"}], "energy_above_that_mixture_meV_per_atom": 27}, "structure": {"cell": {"a": 12.163, "b": 7.035, "c": 6.626}, "sites": [["Hg", "8b", 0.1621, 0.1712, 0], ["Zn", "4a", 0, 0.3397, 0.4985], ["S", "4a", 0, 0.3579, 0.8524], ["S", "8b", 0.1558, 0.1774, 0.3876]], "relaxed_in": "r²SCAN", "before_relaxation": {"source": "a calculated one from the Alexandria database", "space_group": "Cmc2_1", "cell": {"a": 12.304, "b": 7.11, "c": 6.699}, "sites": [["Hg", "8b", 0.1622, 0.1703, 0], ["Zn", "4a", 0, 0.3399, 0.4988], ["S", "4a", 0, 0.3573, 0.8532], ["S", "8b", 0.1559, 0.1781, 0.3876]]}}, "notes_on_the_results": {"notes": ["With a gap as narrow as this crystal's, r²SCAN can put the wrong valley lowest, as it does in Ge.", "Through its 4 S, Hg shares corners with 7 Hg (Hg–S–Hg 101 to 107°) and 5 Zn. Through its 4 S, Zn shares corners with 10 Hg and 2 Zn (Zn–S–Zn 118°).", "No moments survive from a start with parallel spins.", "The band gap is direct, at Γ.", "Without spin–orbit coupling, a narrow gap in r²SCAN of a compound of Sb, Te, Hg or Tl can be too wide as well as too narrow."]}, "run_times": {"relaxation_and_ground_state": ["The learned potential PET-MAD, first guess at the structure, which DFT may not use (12 atoms): 19 s on 4 vCPUs (AMD EPYC).", "r²SCAN single point, 4 runs (12 atoms): from 10 s (48 k-points) to 33 s (126 k-points) on 4 vCPUs, summing to 89 s.", "r²SCAN relaxation (12 atoms, 72 k-points, 4 steps): 23 s on 4 vCPUs (Intel Xeon 6975P-C).", "r²SCAN single point with band energies (12 atoms, 96 k-points, bands at 92 k-points): 14 s on 16 vCPUs (AMD EPYC).", "r²SCAN single point with band energies, 2 runs (12 atoms, 96 k-points): 15 s (bands at 4 k-points) and 15 s (bands at 7 k-points) on 4 vCPUs (AMD EPYC).", "r²SCAN+SOC single point with band energies (12 atoms, 48 k-points, bands at 9 k-points): 21 s on 16 vCPUs (AMD EPYC).", "Together these used 20 vCPU-minutes."]}}